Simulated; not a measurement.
{"formula": "Sr2EuNbO6", "space_group": "P2_1/c", "property": "orbital make-up of the electronic states", "method": {"name": "r²SCAN, with Löwdin's projections of the states", "program": "our DFT code", "known_error": "In our tests on 61 crystals, our DFT code and VASP agreed within 0.05 eV on a centre and 1 point on a share nine times in ten, but another choice of orbitals often changes a share by 10 to 60% of itself, and typically moves a centre by 0.1 eV, or by 0.3 for an early metal's d and 0.7 for a metal's p."}, "notes": ["Our DFT code projects the states on free atoms' orbitals, made orthogonal by Löwdin's method, and our own script averages over energy, so counts and shares are approximate.", "A shell's centre is the mean energy of the middle 80% of its filled states, over all its element's atoms, and its marks are the means around their 10% and 90% points. Its count includes its share of the bonds, so a formally empty shell has one too.", "What a shell has below the lowest energy that is counted, as in the 2s bands of N, O and F, is left out, so its count can be short.", "Energies are from the valence-band top, and states are counted down to −12 eV. A shell may have gaps between its marks, so its centre is a mean and needn't be a level. Weight in a distant band can pull a mark far out, and the centre too.", "The shares of the highest filled and the lowest empty state are means over any states that are degenerate with them. Those within 0.3 eV can differ, since a flatter band nearby can outweigh that state.", "The rest of the states lies in shells that aren't named, such as most elements' outer s, or in no orbital, as between the atoms. Most metals' empty p shells aren't projected on, so their neighbours' counts and shares take in part of that weight.", "The empty d shell of Sr is projected on for the shares, and not for the counts.", "The d shells of Sr and Eu are wide enough to take in part of the neighbours' states, so their weight in the filled states can be too high.", "These states are calculated without spin–orbit coupling, which would split Eu 4f.", "The remaining notes are on the crystal's structure and ground state.", "r²SCAN puts Eu's filled 4f levels too high, which narrows the gap of a compound of divalent Eu or closes it, and its volume can be 5% too small. It also binds trivalent Eu too weakly, by about 0.6 eV for each Eu atom beyond its usual error, in our test against measurement.", "Beside the open 4f shell of trivalent Ce, Eu or Yb, the gap in r²SCAN usually opens at the 4f levels, and was 4 to 8 times too narrow in our tests on five oxides.", "r²SCAN can choose the wrong magnetic order, or give one to a crystal that really has none."], "caution": "The crystal's structure or ground state is in some doubt; see the notes after the results.", "values": {"filled_shells": {"Eu 5d": {"electrons_per_atom": 1.3, "centre_eV": -2.9, "lower_mark_eV": -4.3, "upper_mark_eV": -1.5}, "Eu 4f": {"electrons_per_atom": 6.2, "centre_eV": -0.91, "lower_mark_eV": -1.9, "upper_mark_eV": -0.2}, "Nb 4d": {"electrons_per_atom": 2.5, "centre_eV": -3.86, "lower_mark_eV": -4.4, "upper_mark_eV": -3.1}, "O 2p": {"electrons_per_atom": 5.0, "centre_eV": -2.29, "lower_mark_eV": -4.0, "upper_mark_eV": -1.0}}, "shares_within_0.3_eV_of_the_valence_band_top_percent": {"Eu 4f": 71, "O 2p": 25, "Nb 4d": 1, "the rest": 2}, "shares_within_0.3_eV_of_the_conduction_band_bottom_percent": {"Eu 4f": 85, "O 2p": 12, "Nb 4d": 1, "the rest": 2}, "shares_of_the_highest_filled_state_percent": {"Eu 4f": 59, "O 2p": 39, "Sr 4d": 1, "the rest": 2}, "shares_of_the_lowest_empty_state_percent": {"Eu 4f": 91, "O 2p": 5, "Nb 4d": 2, "the rest": 2}, "other_spins_edge_below_the_valence_band_top_eV": 0.82, "other_spins_edge_above_the_conduction_band_bottom_eV": 2.57, "top_and_bottom_have_opposite_spins": false}, "structure": {"cell": {"a": 5.849, "b": 5.944, "c": 10.121, "beta": 124.96}, "sites": [["Sr", "4e", 0.2595, 0.041, 0.7491], ["Eu", "2a", 0, 0, 0], ["Nb", "2d", 0.5, 0, 0.5], ["O", "4e", 0.1793, 0.0329, 0.2686], ["O", "4e", 0.271, 0.6932, 0.0436], ["O", "4e", 0.3639, 0.2271, 0.0526]], "relaxed_in": "r²SCAN", "starting_structure": "a guess, made by putting other elements into another crystal's structure, and relaxing or resizing it with learned potentials"}, "ground_state": {"method": "r²SCAN", "program": "our DFT code", "energy_above_hull_meV_per_atom": 0, "magnetic_order": "ferromagnetic", "kind_of_order_is_decided_in_this_method": false}, "notes_on_the_results": {"notes": ["The remaining notes are on the crystal's structure and ground state.", "Learned potentials relaxed some other structures of this formula and put them higher, and DFT didn't calculate them, so one may still be lower.", "Its Eu has a moment of about 6 μB, which marks it as trivalent, or nearly so. The real trivalent ion has no moment in its ground state, since its orbital moment, which is left out here, cancels its spin. r²SCAN also puts its one empty majority-spin 4f level at or just above the Fermi level, which closes any real gap or makes it far too narrow.", "The magnetic order is undecided, since the lowest states are too close to rank with confidence.", "The gap depends on the order: in r²SCAN and on the same k-points, another state, with opposed spins and no net moment, has a gap that is 0.10 eV wider."]}, "run_times": {"this_property": ["Our DFT code, r²SCAN single point with density of states, 2 runs (20 atoms, 100 k-points, 700-point k-mesh for the density of states, spin-polarised): 2.2 to 3.5 min each on 16 vCPUs (Intel Xeon).", "Of these, the runs added for the analysis of the shells (methods run: r²SCAN) used 55 vCPU-minutes.", "Of these, the runs added for the analysis of the band edges (methods run: r²SCAN) used 36 vCPU-minutes.", "A calculation may also rest on runs that weren't added for it."]}}